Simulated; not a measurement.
{"formula": "La2Mg4NiPd", "space_group": "Amm2", "property": "optical response and colour of a metal", "method": {"name": "r²SCAN", "program": "dft", "known_error": "In our tests on 21 metals, its reflectance near 633 nm missed the measured one by 4 percentage points in the median, but by 19 to 28 in copper, TiN and AuAl₂, and in an earlier test by 38 in VN."}, "notes": ["The spectrum is that of independent particles, without local fields or spin–orbit coupling. The free electrons' damping isn't calculated, but taken as 0.1 eV. The transitions between bands are smeared by 0.1 eV, and their lifetimes, which would smooth peaks and dips, are left out.", "A reflectance is a flat surface's at normal incidence, and the colour is that of its mirror reflection in daylight. They and ε are means over polarisations. The film is free-standing and has that mean ε, and the sunlight is AM1.5G. The sphere is far smaller than the wavelength, and a value for a range is a mean over photon energy.", "r²SCAN misplaces the f levels of La, so the transitions from or to them are unreliable.", "The lowest plasmon is taken as the first energy at which ε₁ rises through zero with an ε₂ under 2, or under 5 if that zero is sharp. The strongest peak of energy loss can lie far higher. Over 8 eV ε₁ often grazes zero, so the plasmon can be many eV wide, and another zero could have counted. Its energy hasn't been tested against measurement."], "structure": {"cell": {"a": 8.313, "b": 4.313, "c": 10.304}, "sites": [["La", "2a", 0, 0, 0], ["La", "2b", 0.5, 0, 0.1165], ["Mg", "4c", 0.1905, 0, 0.7129], ["Mg", "4c", 0.299, 0, 0.4011], ["Ni", "2a", 0, 0, 0.2777], ["Pd", "2b", 0.5, 0, 0.8345]], "relaxed_in": "r²SCAN", "starting_structure": "a calculated one from the Open Quantum Materials Database"}, "values": {"unscreened_plasma_energy_of_free_electrons_eV": 3.13, "least_unscreened_plasma_energy_over_polarisations_eV": 2.14, "polarisation_of_plasmon_and_onset": "along b", "lowest_plasmon_eV": 11.1, "interband_onset_eV": null, "reflectance_percent": {"450 nm": 57, "550 nm": 64, "633 nm": 64, "650 nm": 63}, "permittivity_at_633_nm": {"ε1": -8.3, "ε2": 24}, "interband_ε2": {"0.5 eV": 62, "0.75 eV": 44, "1 eV": 32, "1.25 eV": 26, "1.5 eV": 26, "2 eV": 23, "3 eV": 9.5, "5 eV": 4.8}, "plasmonic_quality_−ε1/ε2_at_633_nm": 0.34, "colour_CIELAB": {"L*": 84, "a*": -2, "b*": 5, "C*": 5}, "sunlight_absorbed_by_an_opaque_piece_percent": 38, "daylight_through_a_10_nm_film_percent": 23, "width_of_hyperbolic_range_eV": 0.0, "absorption_of_a_small_sphere_in_water_um2_per_um3": {"400 to 700 nm": 19, "700 to 1350 nm": 5.1}, "mean_interband_ε2_from_800_to_2500_nm": 36}, "ground_state": {"method": "r²SCAN", "program": "dft", "energy_above_hull_meV_per_atom": 3, "magnetic_order": "none"}, "notes_on_the_results": {"notes": ["The free electrons' plasma energy is 3.13 eV (2.9 along a, 4.1 along b and 2.1 along c). The plasmon is given for light polarised along b, where the crystal conducts best. With the transitions between bands, the lowest plasmon lies at 11.10 eV, where that polarisation's ε₁ rises through zero and ε₂, with the free electrons' part, is 0.61.", "For light polarised along b, the ε₂ of the transitions between bands is already over 1 at 0.3 eV, the lowest energy that is looked at, so no onset is given. A clear window, in which it stays under 1 just above the plasmon, is looked for only where the plasmon lies under 5 eV.", "At 633 nm, depending on the polarisation, it reflects 60% along a, 65% along b and 66% along c, a contrast of 7 points by the unrounded values.", "The absorption of a small sphere of it in water has no strong, clear peak between 0.5 and 5 eV, but rises to 99 μm² per μm³ by 5 eV. The sphere's plasmon needs ε₁ near −3.5 and a small ε₂.", "From 0.3 eV, the lowest energy that is looked at, to 1.75 eV, ε₁ is negative for one polarisation and positive for another, and that is the widest of several such stretches. But to count as hyperbolic it has to be larger in size than ε₂ in both, and no such range is 0.05 eV wide. Within that stretch it comes nearest at 1.22 eV, where ε is −6.3 + 23i along a, −8.6 + 26i along b and 10 + 30i along c."]}, "run_times": {"this_property": ["r²SCAN single point with independent-particle optics (8 atoms, 400 k-points, 200-point k-mesh for the optics, 137 bands, k·p interpolation between the k-points): 2.2 min on 4 vCPUs (AMD EPYC)."]}}